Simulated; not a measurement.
{"formula": "NiAu2Zn4", "space_group": "I4/mmm", "property": "orbital make-up of the electronic states", "method": {"name": "r²SCAN, with Löwdin's projections of the states", "program": "our DFT code", "known_error": "In our tests on 61 crystals, our DFT code and VASP agreed within 0.05 eV on a centre and 1 point on a share nine times in ten, but another choice of orbitals often changes a share by 10 to 60% of itself, and typically moves a centre by 0.1 eV, or by 0.3 for an early metal's d and 0.7 for a metal's p."}, "notes": ["Our DFT code projects the states on free atoms' orbitals, made orthogonal by Löwdin's method, and our own script averages over energy, so counts and shares are approximate.", "A shell's centre is the mean energy of the middle 80% of its filled states, over all its element's atoms, and its marks are the means around their 10% and 90% points. Its count includes its share of the bonds, so a formally empty shell has one too.", "In our tests against measurement (in arXiv:1505.05245 and arXiv:2007.11150), r²SCAN put the d states of Zn and Cd 1.6 to 3.2 eV too high.", "Energies are from the Fermi level, and states are counted down to −12 eV, or −17 for Zn 3d. A shell may have gaps between its marks, so its centre is a mean and needn't be a level. Weight in a distant band can pull a mark far out, and the centre too.", "Densities of states are of both spins, and are converged to about 5%, except beside narrow peaks and in dips. Those at the Fermi level are averaged over about 0.1 eV, so beside a steep edge they take in its tail.", "These states are calculated without spin–orbit coupling, which would split Au 5d."], "caution": "Some of these results are doubtful; see the notes after them.", "values": {"filled_shells": {"Ni 3d": {"electrons_per_atom": 9.1, "centre_eV": -1.7, "lower_mark_eV": -3.0, "upper_mark_eV": -0.9}, "Au 5d": {"electrons_per_atom": 9.8, "centre_eV": -5.06, "lower_mark_eV": -7.1, "upper_mark_eV": -3.5}, "Zn 3d": {"electrons_per_atom": 10.0, "centre_eV": -7.45, "lower_mark_eV": -7.9, "upper_mark_eV": -6.6}}, "states_at_the_fermi_level_per_eV_per_atom": 0.36, "mean_states_per_eV_per_atom_in_ranges_from_the_fermi_level": {"−1.5 to 0 eV": 0.57, "−0.3 to 0 eV": 0.39, "0 to 0.3 eV": 0.35, "0 to 1.5 eV": 0.27}, "shares_at_the_fermi_level_percent": {"Ni 3d": 20, "Au 5d": 6, "Zn 3d": 1, "the rest": 73}, "states_at_the_fermi_level_per_eV_per_atom_of_its_element": {"Ni 3d": 0.5, "Au 5d": 0.079, "Zn 3d": 0.009}}, "structure": {"cell": {"a": 4.197, "c": 12.119}, "sites": [["Ni", "2a", 0, 0, 0], ["Au", "4e", 0, 0, 0.2416], ["Zn", "8g", 0, 0.5, 0.1047]], "relaxed_in": "r²SCAN", "starting_structure": "a calculated one from the Alexandria database"}, "ground_state": {"method": "r²SCAN", "program": "our DFT code", "energy_above_hull_meV_per_atom": 60, "magnetic_order": "none"}, "notes_on_the_results": {"notes": ["Within 1.5 eV of the Fermi level the density of states, per eV and atom and averaged over about 0.1 eV, is highest (1.09) at −1.40 eV. It stays above half of that from −2.33 to −0.88 eV, which reaches beyond those 1.5 eV. Within 1.5 eV of the Fermi level it is lowest (0.19) at the upper end of that range.", "The rest of the states lies in shells that aren't named, such as most elements' outer s, or in no orbital, as between the atoms. At the Fermi level it is so large that the named shells are a poor description. Most metals' empty p shells aren't projected on, so their neighbours' counts and shares take in part of that weight."]}, "run_times": {"this_property": ["Our DFT code, r²SCAN single point with density of states (7 atoms, 9×9×9 k-mesh, 17×17×17 k-mesh for the density of states): 17 s on 16 vCPUs (AMD EPYC)."]}}